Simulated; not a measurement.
{"formula": "V2CoNi6", "space_group": "Fmmm", "property": "electric field gradients and quadrupole couplings", "method": {"name": "r²SCAN", "program": "our DFT code", "known_error": "In our tests on 74 crystals, none a known magnet or with a U, 83 quadrupole couplings lay typically 10% from the measured ones, but small ones can be far off, and in four salts with nearly degenerate d orbitals Fe's Mössbauer splittings were mostly 1.6 to 3 times too large."}, "notes": ["The gradients are for atoms at rest. Vzz is the tensor's principal value of largest size. A coupling is the size of eQVzz/h, for the isotope's tabulated quadrupole moment Q (Stone, IAEA, INDC(NDS)-0833, 2021). A site's number counts its element's sites in the structure's order.", "The gradients are those of the magnetic state, whose order, uneven filling of the orbitals or slight distortion can give a site a gradient or an asymmetry that the structure's symmetry forbids. Where it makes a site's atoms differ, the largest is given. An NQR line leaves out the hyperfine field of that order, which would split it.", "The remaining notes are on the crystal's structure and ground state.", "r²SCAN puts the magnetic metals Cr, Fe and Co too low in energy beside many of their compounds, so one that has been made can seem unstable, most of all where that element is among its competing phases.", "r²SCAN can give a metal moments that are too large, or that the real one lacks, and can choose the wrong order."], "caution": "Some of these results are doubtful; see the notes after them.", "structure": {"cell": {"a": 3.527, "b": 10.446, "c": 10.692}, "sites": [["V", "8i", 0, 0, 0.3439], ["Co", "4a", 0, 0, 0], ["Ni", "8h", 0, 0.3308, 0], ["Ni", "16m", 0, 0.1644, 0.1686]], "relaxed_in": "r²SCAN", "starting_structure": "a calculated one from the Alexandria database"}, "values": {"sites": {"V": {"Vzz_1e21_V_per_m2": 0.48, "asymmetry": 0.17, "Vzz_axis": "along b", "isotope": "51V", "quadrupole_coupling_size_MHz": 0.604, "highest_NQR_line_MHz": 0.129}, "Co": {"Vzz_1e21_V_per_m2": -1.45, "asymmetry": 0.29, "isotope": "59Co", "quadrupole_coupling_size_MHz": 14.7, "highest_NQR_line_MHz": 3.13}, "Ni1": {"Vzz_1e21_V_per_m2": -1.11, "asymmetry": 0.55, "isotope": "61Ni", "quadrupole_coupling_size_MHz": 4.35, "highest_NQR_line_MHz": 2.28}, "Ni2": {"Vzz_1e21_V_per_m2": 1.18, "asymmetry": 0.47, "isotope": "61Ni", "quadrupole_coupling_size_MHz": 4.61, "highest_NQR_line_MHz": 2.39}}}, "ground_state": {"method": "r²SCAN", "program": "our DFT code", "energy_above_hull_meV_per_atom": 104, "magnetic_order": "antiferromagnetic"}, "notes_on_the_results": {"notes": ["By Löwdin's projections, V's d orbitals hold 3.97 electrons, and dxy + dx²−y² − (dxz + dyz)/2 − dz² is +0.09, with z along the axis of Vzz. These counts move charge from anions to cations, so they compare only between sites with like neighbours, and to about 0.03 electron. A positive imbalance makes Vzz more positive, but uneven p orbitals, which aren't counted, often outweigh it.", "The gradient at Ni1 and Ni2 is less sure than the known error says. In our repeats of gradients over 0.3 × 10²¹ V/m² that passed our other checks, our DFT code's and VASP's sizes differed by over a quarter at 17 of 48 sites of Ni and 12 of 44 of Ir, against 4% of all others.", "At Co, Ni1 and Ni2, a coarser mesh of k-points may change the gradient by up to a quarter, or by 0.04 × 10²¹ V/m² where it is small."]}, "run_times": {"this_property": ["Our DFT code, r²SCAN single point with electric field gradients, 2 runs (18 atoms, spin-polarised): 1.8 min (450 k-points) and 3.9 min (960 k-points) on 16 vCPUs (AMD EPYC).", "Our DFT code, r²SCAN single point (18 atoms, 450 k-points, spin-polarised): 1.9 min on 16 vCPUs (AMD EPYC).", "Together these used 2.0 vCPU-hours."]}}